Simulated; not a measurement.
{"formula": "FeSi", "space_group": "P2_13", "property": "sound speeds, the Debye temperature, and rough estimates of the thermal conductivity", "method": {"name": "Christoffel's equation for sound, starting from the crystal as relaxed in revTPSS", "program": "VASP 6.6.1", "run_in": "revTPSS", "by_quantity": ["Debye temperature, longitudinal speed of sound, transverse speed of sound: revTPSS, from the elastic constants"], "in_general": "The elastic constants, from strained cells in the ground state's own method, give the speeds and the Debye temperature. Cahill's model gives the conductivity of a glass, and Slack's formula a rough one for the crystal, with no scattering calculated and the anharmonicity guessed from Poisson's ratio. In our test on 51 measured crystals, with r²SCAN's elastic constants, Slack's was typically off by a factor of 2.6, either way. The ground state's own program gives the stresses. Our own scripts fit the elastic constants to them, and apply the published formulas."}, "structure": {"cell": {"a": 4.397}, "sites": [["Fe", "4a", 0.1122, 0.1122, 0.1122], ["Si", "4a", 0.4084, 0.4084, 0.4084]], "relaxed_in": "revTPSS", "starting_structure": "a calculated one from the Materials Project"}, "values": {"longitudinal_sound_speed_of_a_polycrystal_in_km/s": 8.46, "shear_sound_speed_of_a_polycrystal_in_km/s": 5.04, "Debye_mean_of_the_sound_speeds_in_km/s": 5.58, "highest_sound_speed_in_any_direction_in_km/s": 8.57, "lowest_sound_speed_in_any_direction_in_km/s": 4.83, "acoustic_impedance_of_a_polycrystal_in_MRayl": 55.5, "Debye_temperature_from_the_elastic_constants_in_K": 755, "least_lattice_thermal_conductivity_at_300_K_by_Cahill's_model_in_W/(m_K)": 1.53, "lattice_thermal_conductivity_at_300_K_by_Slack's_formula_in_W/(m_K)": 56.2}, "notes_on_the_results": {"notes": ["Sound, from the elastic constants by VASP's revTPSS: in a polycrystal 8.46 km/s lengthwise and 5.04 in shear, from a bulk modulus of 247 GPa, a shear modulus of 167 GPa and a density of 6.56 g/cm³. Its acoustic impedance is 55.5 MRayl.", "The three waves' speeds in km/s are 8.29, 5.18 and 5.18 along a. Over all directions they range from 4.83 to 8.57.", "Debye temperature: 755 K, from a mean speed of 5.58 km/s, which is over the single crystal's directions and weights the slowest waves most.", "Cahill's model gives 1.53 W/(m K) at 300 K for the conductivity that its lattice would have as a glass, which is roughly the least that it could have.", "Slack's formula gives 56 W/(m K) at 300 K, for 8 atoms in the primitive cell and a Grüneisen parameter of 1.38, which is only guessed from Poisson's ratio, 0.22. No scattering of phonons was calculated."]}, "run_times": {"this_calculation": ["The learned potential PET-OMat, finite-difference Hessian to precondition DFT's relaxation, 2 runs (8 atoms): 10 s each on 4 vCPUs (AMD EPYC).", "VASP, revTPSS relaxation in a fixed cell for the elastic constants, 2 runs (8 atoms, 16×16×16 k-mesh, 3 steps): 35 to 40 min each on 32 vCPUs.", "Together these used 40 vCPU-hours."]}}